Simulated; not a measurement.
{"formula": "Pd2Pt3Ge2", "space_group": "C2/m", "property": "plasma frequency and Fermi velocity", "method": {"name": "r²SCAN", "program": "The DFT code and BoltzTraP2 26.3.1", "known_error": "In our tests on 28 metals, its plasma frequencies missed the measured ones by 13% in the median and were mostly too high, most of all in the magnets Fe and FeSn, at 1.7 and 2.6 times the measured."}, "notes": ["BoltzTraP2 interpolated the bands from 516 irreducible k-points. The sums over the Fermi surface are at 300 K, without spin–orbit coupling. The plasma frequency is Drude's, unscreened. All electrons are taken to have one mean free path λ, which isn't calculated. Correlations that make electrons heavier are left out."], "structure": {"cell": {"a": 8.905, "b": 3.766, "c": 6.889, "beta": 109.56}, "sites": [["Pd", "4i", 0.3589, 0, 0.207], ["Pt", "2a", 0, 0, 0], ["Pt", "4i", 0.1211, 0, 0.432], ["Ge", "4i", 0.3302, 0, 0.7832]], "relaxed_in": "r²SCAN", "starting_structure": "a calculated one from the Alexandria database"}, "values": {"plasma_frequency_eV": 4.93, "rms_fermi_velocity_1e5_m_per_s": 6.41, "resistivity_times_mean_free_path_1e-16_ohm_m2": 13.3, "lowest_plasma_frequency_eV": 4.29, "highest_plasma_frequency_eV": 5.58, "resistivity_times_mean_free_path_along_best_axis_1e-16_ohm_m2": 10.2, "resistivity_times_mean_free_path_along_worst_axis_1e-16_ohm_m2": 17.7}, "ground_state": {"method": "r²SCAN", "program": "dft", "energy_above_hull_meV_per_atom": 91, "magnetic_order": "none"}, "notes_on_the_results": {"notes": ["The plasma frequency is 5.58 eV at 8° from the normal to the bc plane, 4.84 along b and 4.29 at 8° from c, with a root mean square of 4.93. On their own k-mesh, these sums have 0.35 states per eV and atom at the Fermi level.", "The resistivity times λ is 10.2 × 10⁻¹⁶ Ω m² at 9° from the normal to the bc plane, 14.2 along b and 17.7 at 9° from c, with a harmonic mean of 13.3."]}, "run_times": {"this_property": ["r²SCAN single point with band energies, 3 runs (7 atoms, 480 k-points): from 13 s (bands at 199 k-points) to 30 s (bands at 516 k-points) on 16 vCPUs (Intel Xeon), summing to 69 s.", "BoltzTraP2, band interpolation and Boltzmann transport, 2 runs (7 atoms, 4 bands): 7 s (199 irreducible k-points) and 7 s (516 irreducible k-points) on 4 vCPUs (AMD EPYC).", "Together these used 19 vCPU-minutes."]}}